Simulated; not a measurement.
{"formula": "Mg3IrGa", "space_group": "Pmmn", "property": "orbital make-up of the electronic states", "method": {"name": "r²SCAN, with Löwdin's projections of the states", "program": "our DFT code", "known_error": "In our tests on 61 crystals, our DFT code and VASP agreed within 0.05 eV on a centre and 1 point on a share nine times in ten, but another choice of orbitals often changes a share by 10 to 60% of itself, and typically moves a centre by 0.1 eV, or by 0.3 for an early metal's d and 0.7 for a metal's p."}, "notes": ["Our DFT code projects the states on free atoms' orbitals, made orthogonal by Löwdin's method, and our own script averages over energy, so counts and shares are approximate.", "A shell's centre is the mean energy of the middle 80% of its filled states, over all its element's atoms, and its marks are the means around their 10% and 90% points. Its count includes its share of the bonds, so a formally empty shell has one too.", "Energies are from the Fermi level, and states are counted down to −12 eV, or −17 for Ga 4s and Ga 4p. A shell may have gaps between its marks, so its centre is a mean and needn't be a level. Weight in a distant band can pull a mark far out, and the centre too.", "Densities of states are of both spins, and are converged to about 5%, except beside narrow peaks and in dips. Those at the Fermi level are averaged over about 0.1 eV, so beside a steep edge they take in its tail.", "These states are calculated without spin–orbit coupling, which would split Ir 5d."], "caution": "Some of these results are doubtful; see the notes after them.", "values": {"filled_shells": {"Ir 5d": {"electrons_per_atom": 8.6, "centre_eV": -2.59, "lower_mark_eV": -3.9, "upper_mark_eV": -1.2}, "Ga 4s": {"electrons_per_atom": 1.5, "centre_eV": -6.95, "lower_mark_eV": -8.5, "upper_mark_eV": -3.8}, "Ga 4p": {"electrons_per_atom": 3.4, "centre_eV": -2.77, "lower_mark_eV": -5.3, "upper_mark_eV": -0.5}}, "states_at_the_fermi_level_per_eV_per_atom": 0.45, "mean_states_per_eV_per_atom_in_ranges_from_the_fermi_level": {"−1.5 to 0 eV": 0.38, "−0.3 to 0 eV": 0.43, "0 to 0.3 eV": 0.45, "0 to 1.5 eV": 0.33}, "shares_at_the_fermi_level_percent": {"Ga 4p": 32, "Ir 5d": 25, "Ga 4s": 2, "the rest": 41}, "states_at_the_fermi_level_per_eV_per_atom_of_its_element": {"Ir 5d": 0.55, "Ga 4s": 0.053, "Ga 4p": 0.72}}, "structure": {"origin_choice": 2, "cell": {"a": 4.48, "b": 7.923, "c": 5.209}, "sites": [["Mg", "2a", 0.25, 0.25, 0.2372], ["Mg", "4e", 0.25, 0.0592, 0.7047], ["Ir", "2b", 0.25, 0.75, 0.5083], ["Ga", "2b", 0.25, 0.75, 0.0335]], "relaxed_in": "r²SCAN", "starting_structure": "a calculated one from the Alexandria database"}, "ground_state": {"method": "r²SCAN", "program": "our DFT code", "energy_above_hull_meV_per_atom": 85, "magnetic_order": "none"}, "notes_on_the_results": {"notes": ["Within 1.5 eV of the Fermi level the density of states, per eV and atom and averaged over about 0.1 eV, is highest (0.46) at +0.15 eV. Within 1.5 eV of the Fermi level it is lowest (0.23) at +0.90 eV.", "The rest of the states lies in shells that aren't named, such as most elements' outer s, or in no orbital, as between the atoms. At the Fermi level it is so large that the named shells are a poor description. Most metals' empty p shells aren't projected on, so their neighbours' counts and shares take in part of that weight."]}, "run_times": {"this_property": ["Our DFT code, r²SCAN single point with density of states (10 atoms, 280 k-points, 1,755-point k-mesh for the density of states): 21 s on 16 vCPUs (AMD EPYC)."]}}